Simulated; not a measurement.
{"material": "amorphous Ti₆₀Al₄₀ oxide", "nominal_atomic_percent": {"Al": 14.29, "O": 64.29, "Ti": 21.43}, "how_its_cells_were_made": "The learned potential PET-MAD-S 1.6 cooled 6 melts of about 98 atoms (starting temperature 3000 to 3600 K) at 65 to 80 K/ps, with its pressure corrected to DFT's, to 45% of their starting temperature, and then to 300 K in a few ps. VASP, in r²SCAN+rVV10 without spin, then relaxed each glass's atoms and volume at 0 K. Springs kept the hot anions from pairing. So fast a quench leaves more disorder than a real glass has, and the composition may really crystallise or unmix.", "cell": "Number 6 of 6. One cell's values scatter about the glass's.", "atoms_in_the_cell": {"Al": 14, "O": 63, "Ti": 21}, "structure": {"method": "A learned potential's quench, last relaxed in r²SCAN+rVV10 by our DFT code.", "cubic_cell_side_angstrom": 10.203, "positions_angstrom": {"Al": [[1.98, 4.64, 6.36], [5.16, 4.87, 1.58], [0.07, 2.52, 7.25], [5.65, 0.2, 5.47], [7.52, 3.78, 7.8], [9.88, 3.24, 1.16], [7.79, 1.24, 2.75], [5.19, 5.43, 5.94], [0.73, 7.26, 6.45], [4.95, 9.44, 0.11], [7.68, 7.96, 9.08], [7.29, 8.53, 1.79], [2.28, 5.87, 0.94], [2.4, 0.64, 7.1]], "O": [[3.58, 5.29, 2.15], [8.78, 1.41, 7.03], [7.96, 2.88, 3.51], [8.3, 9.75, 2.5], [4.46, 3.38, 8.7], [8.76, 9.31, 8.86], [1.25, 5.83, 2.47], [5.67, 10.14, 7.32], [0.03, 2.86, 5.46], [1.71, 0.26, 3.19], [3.96, 8.66, 9.04], [3.85, 9.95, 1.43], [9.25, 4.9, 1.4], [3.06, 5.03, 9.71], [4.37, 6.6, 7.34], [0.72, 3.79, 9.97], [8.6, 7.69, 4.04], [2.31, 1.27, 5.42], [6.71, 7.75, 7.64], [8.34, 7.17, 1.48], [7.53, 3.97, 9.86], [2.28, 3.91, 4.53], [0.94, 6.57, 10.03], [6.26, 1.11, 1.85], [5.39, 0.91, 9.84], [0.94, 8.41, 7.84], [5.36, 3.21, 1.04], [7.03, 0.84, 4.59], [7.63, 3.54, 5.94], [6.71, 5.13, 2.37], [3.87, 2.22, 3.28], [8.48, 6.34, 9.27], [6.84, 2.25, 8.44], [9.29, 3.9, 7.94], [4.92, 1.82, 6.09], [0.86, 8.79, 5.28], [9.2, 6.86, 6.62], [9.6, 0.95, 4.07], [2.84, 7.59, 0.91], [1.6, 6.18, 5.31], [8.52, 2.04, 1.1], [0.77, 0.87, 7.68], [5.63, 5.77, 0.07], [0.39, 8.25, 2.61], [1.34, 9.48, 0.22], [2.88, 8.11, 3.5], [1.13, 5.76, 7.58], [5.82, 8.5, 5.47], [6.15, 4.89, 7.55], [2.91, 2.29, 0.64], [0.69, 2.81, 2.5], [9.07, 5.29, 3.96], [8.61, 9.3, 5.91], [4.24, 6.35, 4.59], [3.21, 9.31, 6.54], [5.83, 8.0, 2.57], [3.75, 4.4, 6.39], [4.36, 9.94, 4.27], [6.77, 6.05, 5.26], [6.56, 8.64, 0.14], [5.44, 4.05, 4.55], [3.27, 1.33, 8.41], [1.68, 3.27, 7.51]], "Ti": [[7.74, 7.53, 5.91], [2.64, 3.11, 9.29], [4.73, 5.25, 8.72], [9.62, 9.2, 3.92], [1.9, 8.16, 9.44], [6.81, 2.24, 0.23], [8.36, 1.96, 5.31], [1.01, 2.07, 4.04], [7.43, 4.52, 4.16], [7.67, 5.49, 0.67], [4.34, 1.63, 1.68], [10.17, 5.32, 8.93], [4.79, 8.04, 3.95], [5.11, 1.61, 8.06], [4.07, 3.01, 4.96], [2.53, 9.63, 4.69], [2.59, 5.67, 3.81], [9.63, 6.47, 2.71], [4.85, 8.4, 7.37], [9.56, 9.83, 7.4], [2.11, 9.06, 1.88]]}}, "density": {"method": "The volume that VASP's r²SCAN+rVV10 gave after the learned potential's quench.", "known_error": "It was 4% from the measured density (root mean square) in 45 oxide glasses and dense films.", "g_per_cm3": 3.74}, "thermal_conductivity": {"method": "Calculated by the harmonic theory of Allen and Feldman, in r²SCAN+rVV10 without spin, by our plane-wave PAW DFT code. That relaxed the cell's atoms again at its volume, to 0.003 eV/Å, and found its force constants by perturbation theory, at 500 eV and Γ. They were interpolated to 4×4×4 wavevectors, with the long-ranged forces of the Born charges. A mode's diffusivity sums its couplings to the others by the heat flux, and we gave that sum's delta function a Gaussian's standard deviation of 1.4 meV, which is four spacings of the lower half of the modes. The modes have Bose–Einstein statistics, and the structure is frozen at every temperature. Anharmonicity, the long free paths of sound waves, any electrons' heat and a film's interfaces are left out.", "known_error": "It usually reads low, and it failed its check on films. For about 55 bulk oxide glasses at room temperature, it gave a median 0.8 of the measured value, and 0.65 to 1.1 for eight in ten. About a quarter of those were measured as diffusivities, which we multiplied by our own heat capacities. For 19 oxide and nitride films the median was 0.8 too, but that range was 0.5 to 1.6, and it predicted the changes between one laboratory's films no better than assuming none. In–Zn and In–Ga–Zn oxides read 0.45 to 0.75, and no oxide of Hf or Zr could be checked. Other temperatures are nearly unchecked, and the cold values can be much lower still, as Si₃N₄'s was at 100 K.", "at_300_k_w_per_m_k": 1.34, "along_x_y_and_z_at_300_k_w_per_m_k": [1.32, 1.27, 1.42], "by_temperature_w_per_m_k": {"100 K": 0.543, "150 K": 0.837, "200 K": 1.06, "250 K": 1.22, "300 K": 1.34, "400 K": 1.49, "500 K": 1.57, "600 K": 1.62}}, "dielectric_response": {"method": "Perturbation theory in r²SCAN+rVV10 by our DFT code, on a shifted 2×2×2 mesh, with the ions' part from the harmonic modes at Γ. One soft mode can dominate that part in a cell.", "known_error": "These weren't themselves checked against measurements. In 356 oxide cells both constants were a median 2% above those of a method in VASP, whose static constant erred by about 25% against measured oxides. That one was 1.6 to 1.8 times too high for five of nine films with much La or Zr, and only 0.4 to 0.6 of the four highest measured constants, those of Nb₂O₅, SrTa₂O₆, LaLuO₃ and a bismuth borate.", "electronic_dielectric_constant": 4.6, "static_dielectric_constant": 23.2, "mean_born_charges_e": {"Al": 3.2, "O": -2.36, "Ti": 4.95}}, "run_times": ["r²SCAN+rVV10 relaxation, perturbation theory with a field and Allen–Feldman sums in our DFT code (98 atoms): 459 s on 16 vCPUs (AMD EPYC)."]}